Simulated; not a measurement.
{"formula": "BaAcMnO4", "space_group": "I4mm", "property": "Bader charges", "method": {"name": "r²SCAN+U (U = 1.7 eV on Mn), with Bader's analysis of the density", "program": "our DFT code", "known_error": "In our tests on over 100 crystals, our DFT code's and VASP's mean charges of an element differed by 0.01 e in the median, and by about 0.3 e at most, in perchlorates, where our DFT code's match a calculation with all the electrons."}, "notes": ["Sites are numbered by element in the order of the structure's list, and are given only where an element's atoms differ by 0.05 e or more.", "A Bader charge is not an oxidation state: in a salt it's usually smaller, and in an alloy it also counts how the atoms share the space.", "Our own script averages the atoms' charges, and gives any maximum of the density on a bond between two like atoms of a non-metal or metalloid to those atoms.", "Electrons between the atoms, as in an electride, count as an atom's unless the density has a maximum there.", "The values leave out spin–orbit coupling.", "The remaining notes are on the crystal's structure and ground state.", "r²SCAN+U can choose the wrong magnetic order, or give one to a crystal that really has none."], "caution": "The crystal's structure or ground state is in some doubt; see the notes after the results.", "structure": {"cell": {"a": 3.981, "c": 13.192}, "sites": [["Ba", "2a", 0, 0, 0], ["Mn", "2a", 0, 0, 0.3595], ["Ac", "2a", 0, 0, 0.7175], ["O", "2a", 0, 0, 0.1985], ["O", "2a", 0, 0, 0.5256], ["O", "4b", 0, 0.5, 0.3499]], "relaxed_in": "r²SCAN+U (U = 1.7 eV on Mn)", "starting_structure": "a calculated one from the Alexandria database"}, "values": {"mean_charges_e": {"Ba": 1.52, "Mn": 1.75, "Ac": 2.23, "O": -1.38}, "charges_of_unlike_sites_e": {"O1": -1.41, "O2": -1.42, "O3": -1.34}, "mean_basin_volumes_Å3": {"Ba": 21.9, "Mn": 7.8, "Ac": 21.4, "O": 13.4}}, "ground_state": {"method": "r²SCAN+U", "program": "our DFT code", "energy_above_hull_meV_per_atom": 12, "magnetic_order": "ferromagnetic", "kind_of_order_is_decided_in_this_method": false}, "notes_on_the_results": {"notes": ["The remaining notes are on the crystal's structure and ground state.", "The magnetic order is undecided, since the lowest states are too close to rank with confidence.", "The Mn ions lie on a symmetry axis and, by a rough count from the net moment, may have their d level partly filled, and no run started from a Jahn–Teller distortion that alternates from ion to ion. So r²SCAN+U could have missed a gap that needs such a distortion, or an order of the orbitals or charges.", "The crystal comes out as a metal with its U, which suits insulators: a U favours moments, and an order of charges or orbitals that would open a gap can be missed."]}, "run_times": {"this_property": ["Our DFT code, r²SCAN+U single point with Bader charges (7 atoms, 972 k-points, spin-polarised): 1.9 min on 4 vCPUs (Intel Xeon)."]}}